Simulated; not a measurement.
{"material": "amorphous SiO₂/largely crystalline HfO₂ with an oxide layer of 75% U and 25% Al", "family": "dipole layers between amorphous silica and largely crystalline hafnia", "design": {"dopant": "U", "codopant": "Al", "share": 25}, "added_cations_1e14_per_cm2": {"Al": 1.81, "U": 5.44}, "method": "Learned potentials made this structure. NEP89 quenched the two films, and PET-MAD relaxed them, and then, with every mass set to 25 u, melted the middle of the stack at 5000 K, held it at 3200 K for 4.5 ps, cooled it to 1400 K in 9 ps and then to 100 K, and relaxed it. r²SCAN at 500 eV (PAW, Γ point, dipole correction) then relaxed it for up to 12 steps, towards 0.12 eV/Å. Atoms tagged 0 stayed where the potentials put them, and those tagged 2 moved as one body. The undoped stacks' and crystalline oxides' values were calculated beforehand in the DFT code, with the same PAW files. A threshold shift is the vacuum step of a blank, which is the same stack with a layer of HfO₂, less this stack's.", "check_against_measurements": "This method missed its check: for six elements, differences between mean shifts were 0.32 V off, where 0.25 was allowed and predicting no change gives 0.44. That supports a large change's direction, and not its size. The other quantities are unchecked. Measured with Al alone, in other stacks: +40 mV for each 10¹⁴/cm² (Suarez-Segovia et al., IEEE Electron Device Letters), and +0.12 V for 0.56 nm of its oxide (Zheng et al., IEEE Transactions on Electron Devices, 2022). No measured shift was compared for U.", "limits": "There is no silicon channel, gate metal or fixed charge, and the layer was put at the interface by hand. The potentials have no explicit long-range electrostatics. PET-MAD's energies favour large dipoles more than r²SCAN's do, so it probably exaggerates differences between layers. The slab's free faces can set its gap. The melt's height is fixed by an assumed volume for each oxide, which the added thickness mostly repeats.", "note": "This is one small glass. Its step scatters from glass to glass by 0.6 to 1.2 V, depending on the layer, so only the mean of many is a prediction. A state's shares are as the DFT code divides it among the atoms, and another division would give other shares.", "zero_of_the_shifts": "The blank only adds HfO₂ to HfO₂, which should shift nothing, yet its vacuum step lies 0.26 ± 0.05 V from that of the stack with no layer, for an unknown cause. So the zero of these shifts is unsure by about that much, and those from the blank were mostly more negative than the measured ones. This layer's mean shift is negative from the blank and positive from the stack with no layer, so the calculation doesn't show which way it moves a threshold.", "threshold_shift_of_all_cells_V": {"mean": -0.113, "standard_error": 0.063, "cells": 118, "mean_from_the_stack_with_no_layer": 0.161}, "r2SCAN": {"vacuum_step_hafnia_less_silica_eV": -1.039, "slab_gap_eV": 1.321, "highest_filled_state_shares": {"Si": 0.0, "O": 0.94, "Hf": 0.03, "U": 0.02, "Al": 0.01}, "lowest_empty_state_shares": {"Si": 0.0, "O": 0.11, "Hf": 0.0, "U": 0.88, "Al": 0.0}, "threshold_shift_V": -0.38, "largest_force_left_eV_per_angstrom": 0.511, "dopants": {"Al": {"effective_coordination_number": 4.26, "oxygen_bond_angstrom": 1.802, "share_of_its_oxygens_on_Si": 0.25, "share_of_its_oxygens_on_Hf": 0.38}, "U": {"effective_coordination_number": 3.85, "oxygen_bond_angstrom": 1.976, "share_of_its_oxygens_on_Si": 0.27, "share_of_its_oxygens_on_Hf": 0.35}}, "Si_O_Si_bridges": 42, "oxygens_on_one_Si": 12, "O_O_bonds": 0}, "structure_from_the_learned_potentials": {"cell_angstrom": [10.5, 10.5, 30.0], "elements": "Si O O Si Si Si Si O O Si Si O Si O O O O O O Si O O Si O O O O Si O Si O Si O O O O O O Si O O O Si O Si O Si Si O Si O Si Si O O Si O O O O O O O Si O Si O O O O O O O O O Hf Hf Hf O O O Hf O Hf O Hf O Hf Hf Hf O O O Hf O O Hf Hf O O Hf Hf O O O Hf O O Hf O O Hf O O O O O Hf Hf O O Hf O O Hf O O Hf Hf O O O O O O O O O O O Hf O O O U Al O O O O U O U O O O O O O U O O Al U O U O O O O O O O", "tags": "00011000001101010111011001100101111101110100111110001101111001001010101012121222221222212211211211212121112211121121212211221222211121121121112211111111111111111111111111111", "positions_angstrom": [[0.76, 0.581, 5.943], [4.452, 4.374, 8.109], [8.65, 3.185, 6.832], [3.663, 5.631, 11.159], [9.34, 3.251, 10.232], [4.683, 7.5, 6.642], [5.706, 1.906, 6.035], [0.191, 9.733, 6.649], [2.17, 0.05, 5.29], [8.631, 1.666, 6.243], [6.567, 6.83, 10.708], [2.89, 6.662, 10.162], [9.533, 9.768, 7.792], [9.332, 3.008, 15.087], [4.379, 6.017, 6.029], [2.675, 3.11, 15.109], [1.183, 1.844, 6.868], [1.634, 8.742, 9.118], [8.76, 5.672, 13.815], [0.804, 1.667, 11.799], [5.341, 3.475, 5.77], [3.741, 9.216, 10.402], [8.076, 5.0, 12.506], [3.704, 10.429, 7.545], [3.813, 7.754, 7.998], [8.222, 2.1, 9.84], [9.085, 0.234, 15.18], [9.352, 4.511, 7.436], [2.787, 3.875, 6.132], [3.296, 3.344, 16.63], [4.206, 8.718, 5.652], [3.233, 2.276, 13.848], [9.984, 9.909, 9.369], [7.714, 8.788, 16.32], [5.983, 0.273, 9.579], [7.705, 0.087, 11.52], [7.197, 1.58, 5.492], [6.469, 8.392, 10.996], [3.574, 3.401, 9.171], [7.783, 6.251, 11.555], [8.646, 0.603, 7.485], [3.884, 1.807, 9.412], [1.56, 3.396, 7.079], [2.054, 3.38, 8.624], [3.08, 8.075, 9.407], [2.941, 9.035, 16.084], [6.196, 2.757, 12.917], [7.029, 1.185, 10.503], [0.73, 8.44, 11.584], [7.62, 7.162, 7.791], [9.89, 1.242, 5.249], [4.726, 0.668, 8.575], [6.795, 9.413, 12.188], [2.438, 5.12, 20.141], [8.622, 8.436, 7.788], [0.72, 9.403, 10.304], [6.984, 6.664, 9.171], [6.147, 2.23, 11.374], [0.265, 5.87, 11.85], [9.582, 4.357, 9.032], [0.354, 4.46, 6.8], [2.199, 2.151, 12.554], [4.675, 0.869, 5.315], [4.265, 4.461, 6.484], [0.282, 2.588, 10.579], [3.661, 10.243, 5.92], [3.65, 4.119, 10.592], [8.454, 5.859, 7.207], [4.659, 2.87, 13.407], [5.608, 1.663, 7.652], [5.213, 6.097, 11.14], [6.298, 7.531, 6.904], [6.707, 4.3, 12.998], [6.509, 1.596, 24.748], [7.28, 7.026, 19.493], [5.071, 1.595, 23.222], [6.379, 1.76, 18.505], [10.326, 5.09, 23.218], [6.183, 10.344, 22.936], [8.954, 5.089, 24.686], [3.657, 6.85, 22.743], [10.321, 1.594, 23.22], [3.26, 8.193, 12.96], [5.068, 8.596, 23.228], [3.655, 10.348, 22.74], [7.656, 10.343, 24.32], [8.915, 3.335, 22.735], [3.459, 6.9, 20.614], [7.659, 6.842, 24.321], [7.66, 3.34, 24.318], [2.098, 3.395, 17.768], [10.156, 6.484, 18.967], [3.698, 8.6, 24.7], [0.952, 5.079, 18.678], [7.701, 4.87, 20.692], [8.909, 6.845, 22.736], [3.496, 10.472, 20.467], [9.059, 10.453, 20.43], [1.257, 8.595, 24.748], [10.209, 5.032, 21.111], [2.406, 6.845, 24.325], [9.045, 3.294, 20.625], [6.192, 3.343, 22.927], [10.065, 1.635, 21.193], [8.004, 5.947, 16.337], [3.673, 3.287, 20.638], [0.943, 3.342, 22.927], [6.515, 5.091, 24.748], [1.229, 1.451, 18.421], [10.251, 0.335, 18.959], [1.937, 6.888, 14.813], [2.408, 3.342, 24.322], [10.203, 3.348, 18.88], [2.343, 1.816, 20.226], [0.935, 6.844, 22.934], [5.036, 8.604, 20.984], [0.933, 10.346, 22.934], [9.029, 6.699, 20.538], [2.404, 10.346, 24.324], [8.95, 8.595, 24.691], [5.132, 3.344, 19.226], [6.033, 8.614, 19.215], [3.699, 1.595, 24.697], [3.664, 3.341, 22.739], [6.16, 5.175, 19.486], [6.184, 6.846, 22.937], [1.262, 5.092, 24.748], [10.32, 8.595, 23.22], [5.075, 5.092, 23.224], [7.576, 9.834, 19.25], [4.054, 4.782, 16.624], [9.71, 8.584, 21.029], [8.906, 10.345, 22.734], [4.879, 5.112, 21.13], [4.746, 6.645, 19.039], [6.51, 8.594, 24.751], [4.699, 1.603, 21.198], [4.195, 2.036, 16.997], [1.257, 1.598, 24.749], [5.371, 10.092, 12.608], [4.083, 10.422, 17.064], [2.898, 5.625, 12.567], [3.703, 5.094, 24.693], [8.949, 1.589, 24.693], [1.122, 6.738, 13.139], [8.921, 1.582, 14.055], [7.297, 3.994, 18.108], [5.058, 0.183, 19.105], [7.209, 1.844, 13.776], [6.128, 0.44, 16.819], [8.882, 3.759, 16.818], [0.027, 8.86, 17.064], [3.746, 6.94, 16.53], [10.023, 7.894, 14.494], [3.525, 0.69, 14.169], [2.268, 6.562, 17.666], [2.66, 10.5, 18.534], [8.122, 1.739, 17.247], [7.446, 8.629, 13.454], [3.326, 9.946, 12.432], [1.376, 0.292, 11.03], [5.209, 7.032, 15.423], [7.807, 0.101, 16.399], [8.031, 7.327, 15.012], [8.87, 3.9, 11.638], [0.674, 9.564, 15.56], [4.939, 8.628, 17.553], [2.55, 8.608, 20.53], [1.236, 0.894, 16.495], [10.458, 4.869, 16.782], [10.133, 1.449, 12.84], [7.694, 1.86, 20.037], [1.329, 9.897, 13.84]]}, "structure_after_r2SCAN": {"cell_angstrom": [10.5, 10.5, 30.0], "elements": "Si O O Si Si Si Si O O Si Si O Si O O O O O O Si O O Si O O O O Si O Si O Si O O O O O O Si O O O Si O Si O Si Si O Si O Si Si O O Si O O O O O O O Si O Si O O O O O O O O O Hf Hf Hf O O O Hf O Hf O Hf O Hf Hf Hf O O O Hf O O Hf Hf O O Hf Hf O O O Hf O O Hf O O Hf O O O O O Hf Hf O O Hf O O Hf O O Hf Hf O O O O O O O O O O O Hf O O O U Al O O O O U O U O O O O O O U O O Al U O U O O O O O O O", "tags": "00011000001101010111011001100101111101110100111110001101111001001010101012121222221222212211211211212121112211121121212211221222211121121121112211111111111111111111111111111", "positions_angstrom": [[0.76, 0.581, 5.943], [4.452, 4.374, 8.109], [8.65, 3.185, 6.832], [3.628, 5.598, 11.147], [9.367, 3.225, 10.187], [4.683, 7.5, 6.642], [5.706, 1.906, 6.035], [0.191, 9.733, 6.649], [2.17, 0.05, 5.29], [8.631, 1.666, 6.243], [6.534, 6.824, 10.722], [2.87, 6.609, 10.123], [9.533, 9.768, 7.792], [9.6, 2.98, 14.762], [4.379, 6.017, 6.029], [2.669, 3.286, 14.825], [1.183, 1.844, 6.868], [1.584, 8.648, 9.063], [9.023, 5.591, 13.728], [0.83, 1.574, 11.704], [5.341, 3.475, 5.77], [3.657, 9.177, 10.39], [8.149, 4.987, 12.494], [3.704, 10.429, 7.545], [3.813, 7.754, 7.998], [8.283, 2.069, 9.759], [9.114, 0.204, 15.135], [9.352, 4.511, 7.436], [2.787, 3.875, 6.132], [3.424, 3.619, 16.262], [4.206, 8.718, 5.652], [3.302, 2.286, 13.734], [9.957, 9.906, 9.363], [7.557, 8.73, 16.2], [5.982, 0.261, 9.558], [7.681, 0.1, 11.432], [7.197, 1.58, 5.492], [6.372, 8.39, 10.968], [3.576, 3.393, 9.163], [7.718, 6.32, 11.692], [8.646, 0.603, 7.485], [3.882, 1.799, 9.411], [1.56, 3.396, 7.079], [2.054, 3.38, 8.624], [3.044, 8.026, 9.381], [2.86, 9.134, 15.625], [6.272, 2.766, 12.831], [7.052, 1.213, 10.414], [0.65, 8.384, 11.514], [7.62, 7.162, 7.791], [9.89, 1.242, 5.249], [4.726, 0.668, 8.575], [6.7, 9.488, 12.08], [2.554, 5.424, 19.66], [8.622, 8.436, 7.788], [0.692, 9.342, 10.235], [7.035, 6.653, 9.205], [6.225, 2.32, 11.262], [0.244, 5.8, 11.554], [9.582, 4.357, 9.032], [0.354, 4.46, 6.8], [2.287, 1.94, 12.458], [4.675, 0.869, 5.315], [4.265, 4.461, 6.484], [0.316, 2.587, 10.566], [3.661, 10.243, 5.92], [3.637, 4.08, 10.602], [8.454, 5.859, 7.207], [4.718, 2.858, 13.26], [5.608, 1.663, 7.652], [5.188, 6.059, 11.137], [6.298, 7.531, 6.904], [6.8, 4.296, 13.064], [6.643, 1.928, 24.045], [7.42, 7.398, 18.888], [5.205, 1.927, 22.52], [6.305, 1.994, 18.014], [10.46, 5.422, 22.515], [6.317, 10.676, 22.233], [9.088, 5.421, 23.984], [3.791, 7.182, 22.04], [10.455, 1.926, 22.517], [3.327, 8.128, 12.835], [5.202, 8.928, 22.525], [3.789, 10.68, 22.037], [7.79, 10.675, 23.618], [9.049, 3.667, 22.032], [3.61, 7.222, 19.922], [7.793, 7.174, 23.618], [7.794, 3.672, 23.616], [2.29, 3.699, 17.448], [10.204, 6.791, 18.266], [3.832, 8.932, 23.997], [0.97, 5.34, 18.338], [7.8, 5.324, 20.299], [9.043, 7.177, 22.033], [3.621, 10.728, 19.856], [9.102, 10.828, 19.784], [1.391, 8.927, 24.045], [10.371, 5.295, 20.303], [2.54, 7.177, 23.622], [8.97, 3.616, 19.918], [6.326, 3.675, 22.224], [10.117, 1.99, 20.484], [7.758, 5.977, 16.076], [3.771, 3.606, 19.952], [1.077, 3.674, 22.224], [6.649, 5.423, 24.045], [1.332, 1.732, 17.924], [10.322, 0.631, 18.329], [1.717, 6.997, 14.592], [2.542, 3.674, 23.619], [10.32, 3.508, 18.256], [2.45, 2.063, 19.692], [1.069, 7.176, 22.232], [5.18, 8.866, 20.263], [1.067, 10.678, 22.231], [9.142, 7.056, 19.878], [2.538, 10.678, 23.621], [9.084, 8.926, 23.988], [5.292, 3.743, 18.571], [6.147, 8.914, 18.429], [3.833, 1.927, 23.994], [3.798, 3.673, 22.036], [6.376, 5.532, 18.932], [6.318, 7.177, 22.234], [1.396, 5.424, 24.045], [10.454, 8.927, 22.517], [5.209, 5.424, 22.521], [7.754, 10.239, 18.267], [4.178, 5.033, 16.098], [9.768, 8.942, 20.329], [9.04, 10.677, 22.031], [5.009, 5.464, 20.446], [4.941, 6.943, 18.32], [6.644, 8.926, 24.048], [4.868, 1.956, 20.464], [4.363, 2.334, 16.609], [1.391, 1.93, 24.046], [5.267, 10.173, 12.485], [4.095, 10.721, 16.337], [2.801, 5.59, 12.529], [3.837, 5.425, 23.99], [9.083, 1.921, 23.99], [0.916, 6.605, 12.975], [8.965, 1.51, 13.951], [7.773, 4.253, 18.026], [5.212, 0.368, 18.569], [7.283, 1.814, 13.632], [6.161, 0.612, 16.284], [9.03, 3.896, 16.379], [0.125, 8.982, 16.868], [3.818, 7.152, 16.098], [9.819, 7.984, 14.337], [3.627, 0.784, 14.3], [2.408, 6.799, 17.335], [2.802, 10.813, 17.935], [8.023, 2.103, 16.726], [7.351, 8.791, 13.385], [3.226, 9.895, 12.405], [1.396, 0.231, 10.896], [5.329, 7.217, 14.988], [7.85, 0.082, 16.39], [7.903, 7.37, 14.785], [8.841, 3.892, 11.558], [0.698, 9.64, 15.326], [4.861, 8.925, 16.919], [2.656, 8.904, 19.911], [1.304, 1.053, 15.998], [10.52, 5.07, 16.273], [10.146, 1.285, 12.709], [7.693, 2.021, 19.556], [1.437, 9.888, 13.494]]}, "run_times": ["melt and quench of 2 cells with the learned potential PET-MAD, 64 runs (173 atoms): 2,999 to 6,741 s each on 4 vCPUs (AMD EPYC, Intel Xeon).", "r²SCAN relaxation, 126 runs (173 atoms): 633 to 6,068 s each on 16 vCPUs (AMD EPYC, Intel Xeon).", "HSE06 single point, 4 runs (173 atoms): 687 to 966 s each on 16 vCPUs (AMD EPYC, Intel Xeon)."]}